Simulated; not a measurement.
{"formula": "Na2TlAlF6", "space_group": "R3", "property": "refractive index and optical absorption", "method": {"name": "r²SCAN by independent particles, moved to HSE06's gap, without excitons, local fields, phonons or spin–orbit coupling", "program": "dft", "known_error": "In our tests on 54 crystals with direct gaps over 1.2 eV, it missed the refractive index measured below the gap by 3% on average, while Abbe numbers were about a quarter too high, and absorption near the edge was often only half the measured."}, "notes": ["If p, d or f levels of Tl form a band edge, spin–orbit coupling mixes them, which can shrink the spread between polarisations.", "The onsets share the error of HSE06's gap. In our tests on ten halides of Tl or Pb, HSE06 without spin–orbit coupling missed the measured gap by 0.3 eV on average, either way.", "In our tests on five halides of Tl or Pb, HSE06's gap with the coupling was 0.4 to 1.0 eV narrower than the measured one.", "Coordinates of k are in the reciprocal axes of the conventional cell.", "The remaining notes are on the crystal's structure and ground state.", "Without spin–orbit coupling, the gap in r²SCAN of a halide of Tl or Pb is typically about 10% too narrow.", "With spin–orbit coupling a gap in r²SCAN is usually too narrow, so it needn't be nearer the real one than the gap without."], "caution": "Some of these results are doubtful; see the notes after them.", "structure": {"cell": {"a": 5.646, "c": 15.588}, "sites": [["Na", "3a", 0, 0, 0], ["Na", "3a", 0, 0, 0.4713], ["Tl", "3a", 0, 0, 0.2081], ["Al", "3a", 0, 0, 0.6708], ["F", "9b", 0.0627, 0.7818, 0.5976], ["F", "9b", 0.0812, 0.3802, 0.3987]], "relaxed_in": "r²SCAN", "starting_structure": "a calculated one from the Alexandria database"}, "values": {"refractive_index_at_long_wavelengths": 1.51, "electronic_permittivity": 2.29, "refractive_index_at_589_nm": 1.53, "birefringence_at_long_wavelengths": 0.003, "birefringence_at_589_nm": 0.001, "abbe_number": 44, "onset_of_direct_absorption_at_1_per_μm_eV": 6.24, "onset_above_band_gap_eV": 0.15, "onset_of_direct_absorption_at_10_per_μm_eV": 6.57, "direct_absorption_at_589_nm_per_μm": 0, "efficiency_of_an_ideal_solar_cell_0.5_μm_thick_by_direct_absorption_percent": 0.0}, "ground_state": {"method": "r²SCAN", "program": "dft", "energy_above_hull_meV_per_atom": 64, "magnetic_order": "none"}, "notes_on_the_results": {"notes": ["Every transition is moved up by 0.83 eV, which makes the least direct gap 6.24 eV, as in HSE06. The band gap in HSE06 is 6.09 eV, and without phonons nothing is absorbed between the two.", "The transition across r²SCAN's least direct gap, at the zone-boundary point k = (0, 0, 1.5), is allowed: its Kane energy 2|p|²/m is 2.24 eV, as a mean over polarisations (0.00 across c and 6.7 along c).", "Some polarisation reaches 1 per μm at 6.24 eV, and at 6.65 eV all of them do, a spread of 0.41 eV. By axis, it is first reached at 6.65 eV across c and 6.24 eV along c.", "Up to 13 eV, the mean ε₂, smoothed by 0.1 eV, has peaks of 3.0 at 7.0 eV, 2.9 at 7.5 eV, 2.7 at 8.3 eV and 0.72 at 12.6 eV.", "Spin–orbit coupling, which is left out, narrows the least direct gap by 0.22 eV, and may move the onsets by as much."]}, "run_times": {"this_property": ["HSE06 single point with band energies (10 atoms, 50 k-points, bands at 3 k-points): 33 s on 16 vCPUs (Intel Xeon).", "r²SCAN single point with independent-particle optics (10 atoms, 5×5×5 k-mesh, 70 bands, k·p interpolation between the k-points): 36 s on 4 vCPUs (Intel Xeon).", "r²SCAN single point with independent-particle optics (10 atoms, 5×5×5 k-mesh, 1 k-point for the optics, 20 empty bands): 15 s on 4 vCPUs (Intel Xeon).", "Together these used 12 vCPU-minutes."]}}